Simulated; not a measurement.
{"series": "Responses to fields and strains: AlN with 4 La on cation sites, in a cell of 48 formula units, stress-free", "what_changes": "the dopants' arrangement", "about": "These values are gathered from the members' own records, and the series may have further members that aren't given here. A pair of members is compared in the methods that have both. The methods disagree on it if two put it in opposite orders, each by more than any stated margin, and it's otherwise too close to tell if one is within that margin. Signs are counted likewise. A percentage is null where the mean size is within the margin. Agreement between methods doesn't show that they're right.", "quantities": [{"quantity": "the wurtzite phase's static permittivity along c", "methods_and_checks": ["DFT, for one domain at 0 K, from structures that the learned potential PET-MAD proposed. Each functional has its own relaxations. Against measurements, the static permittivity of stress-free cells in r²SCAN+rVV10 had errors of −35 to +15% (9 values) in AlN and its alloys."], "members": [{"member": "in quasi-random arrangement 1", "r²SCAN+rVV10": 11.33, "r²SCAN": 11.35, "PBEsol": 12.11, "LDA": 11.85, "HSE06": 11.18}, {"member": "in quasi-random arrangement 2", "r²SCAN+rVV10": 11.46, "r²SCAN": 11.47, "PBEsol": 12.24, "LDA": 12.02, "HSE06": 11.26}, {"member": "in quasi-random arrangement 3", "r²SCAN+rVV10": 11.97, "r²SCAN": 11.89, "PBEsol": 12.76, "LDA": 12.64, "HSE06": 11.61}, {"member": "in quasi-random arrangement 4", "r²SCAN+rVV10": 11.22, "r²SCAN": 11.24, "PBEsol": 12.01, "LDA": 11.76, "HSE06": 11.06}, {"member": "filling adjacent basal planes in turn", "r²SCAN+rVV10": 10.96, "r²SCAN": 10.99, "PBEsol": 11.73, "LDA": 11.49, "HSE06": 10.79}, {"member": "confined to every second basal plane", "r²SCAN+rVV10": 10.53, "r²SCAN": 10.57, "PBEsol": 11.29, "LDA": 11.03, "HSE06": 10.41}, {"member": "filling whole columns along c", "r²SCAN+rVV10": 10.28, "r²SCAN": 10.33, "PBEsol": 11.02, "LDA": 10.75, "HSE06": 10.17}], "agreement": {"margin": 0.05, "all methods": {"on_each_member's_sign": {"agree": 7, "disagree": 0}, "on_each_pair's_order": {"agree": 21, "disagree": 0}}, "r²SCAN against r²SCAN+rVV10": {"on_each_member's_sign": {"agree": 7, "disagree": 0}, "on_each_pair's_order": {"agree": 21, "disagree": 0}, "mean_difference": 0.0129, "mean_absolute_difference_as_percent_of_the_mean_size": 0.3, "mean_absolute_difference_in_changes_between_members_as_percent_of_their_mean_size": 6.3}, "PBEsol against r²SCAN+rVV10": {"on_each_member's_sign": {"agree": 7, "disagree": 0}, "on_each_pair's_order": {"agree": 21, "disagree": 0}, "mean_difference": 0.773, "mean_absolute_difference_as_percent_of_the_mean_size": 7.0, "mean_absolute_difference_in_changes_between_members_as_percent_of_their_mean_size": 3.0}, "LDA against r²SCAN+rVV10": {"on_each_member's_sign": {"agree": 7, "disagree": 0}, "on_each_pair's_order": {"agree": 21, "disagree": 0}, "mean_difference": 0.541, "mean_absolute_difference_as_percent_of_the_mean_size": 4.9, "mean_absolute_difference_in_changes_between_members_as_percent_of_their_mean_size": 10.1}, "HSE06 against r²SCAN+rVV10": {"on_each_member's_sign": {"agree": 7, "disagree": 0}, "on_each_pair's_order": {"agree": 21, "disagree": 0}, "mean_difference": -0.181, "mean_absolute_difference_as_percent_of_the_mean_size": 1.6, "mean_absolute_difference_in_changes_between_members_as_percent_of_their_mean_size": 12.7}}}, {"quantity": "the wurtzite phase's e33, in C/m²", "methods_and_checks": ["DFT, for one domain at 0 K, from structures that the learned potential PET-MAD proposed. Each functional has its own relaxations. Against measurements, the constants e of stress-free cells in r²SCAN+rVV10 had errors of −13 to +24% (14 values) in AlN and its alloys."], "members": [{"member": "in quasi-random arrangement 1", "r²SCAN+rVV10": 1.5, "r²SCAN": 1.45, "PBEsol": 1.61, "LDA": 1.68, "HSE06": 1.52}, {"member": "in quasi-random arrangement 2", "r²SCAN+rVV10": 1.58, "r²SCAN": 1.53, "PBEsol": 1.67, "LDA": 1.75, "HSE06": 1.58}, {"member": "in quasi-random arrangement 3", "r²SCAN+rVV10": 1.62, "r²SCAN": 1.56, "PBEsol": 1.71, "LDA": 1.79, "HSE06": 1.6}, {"member": "in quasi-random arrangement 4", "r²SCAN+rVV10": 1.53, "r²SCAN": 1.47, "PBEsol": 1.63, "LDA": 1.7, "HSE06": 1.54}, {"member": "filling adjacent basal planes in turn", "r²SCAN+rVV10": 1.6, "r²SCAN": 1.54, "PBEsol": 1.69, "LDA": 1.77, "HSE06": 1.58}, {"member": "confined to every second basal plane", "r²SCAN+rVV10": 1.27, "r²SCAN": 1.22, "PBEsol": 1.38, "LDA": 1.43, "HSE06": 1.29}, {"member": "filling whole columns along c", "r²SCAN+rVV10": 1.03, "r²SCAN": 0.99, "PBEsol": 1.14, "LDA": 1.18, "HSE06": 1.06}], "agreement": {"margin": 0.015, "all methods": {"on_each_member's_sign": {"agree": 7, "disagree": 0}, "on_each_pair's_order": {"agree": 20, "disagree": 0, "too_close_to_tell": 1}}, "r²SCAN against r²SCAN+rVV10": {"on_each_member's_sign": {"agree": 7, "disagree": 0}, "on_each_pair's_order": {"agree": 20, "disagree": 0, "too_close_to_tell": 1}, "mean_difference": -0.0529, "mean_absolute_difference_as_percent_of_the_mean_size": 3.7, "mean_absolute_difference_in_changes_between_members_as_percent_of_their_mean_size": 3.6}, "PBEsol against r²SCAN+rVV10": {"on_each_member's_sign": {"agree": 7, "disagree": 0}, "on_each_pair's_order": {"agree": 21, "disagree": 0}, "mean_difference": 0.1, "mean_absolute_difference_as_percent_of_the_mean_size": 6.9, "mean_absolute_difference_in_changes_between_members_as_percent_of_their_mean_size": 4.8}, "LDA against r²SCAN+rVV10": {"on_each_member's_sign": {"agree": 7, "disagree": 0}, "on_each_pair's_order": {"agree": 21, "disagree": 0}, "mean_difference": 0.167, "mean_absolute_difference_as_percent_of_the_mean_size": 11.5, "mean_absolute_difference_in_changes_between_members_as_percent_of_their_mean_size": 4.4}, "HSE06 against r²SCAN+rVV10": {"on_each_member's_sign": {"agree": 7, "disagree": 0}, "on_each_pair's_order": {"agree": 20, "disagree": 0, "too_close_to_tell": 1}, "mean_difference": 0.00571, "mean_absolute_difference_as_percent_of_the_mean_size": 1.2, "mean_absolute_difference_in_changes_between_members_as_percent_of_their_mean_size": 10.0}}}, {"quantity": "the wurtzite phase's d33 with its plane clamped, in pm/V", "methods_and_checks": ["DFT, for one domain at 0 K, from structures that the learned potential PET-MAD proposed. Each functional has its own relaxations. Against measurements, the constants d of stress-free cells in r²SCAN+rVV10 had errors of −22 to +28% (9 values) in AlN and its alloys."], "members": [{"member": "in quasi-random arrangement 1", "r²SCAN+rVV10": 4.46, "r²SCAN": 4.31, "PBEsol": 5.19, "LDA": 5.15, "HSE06": 4.53}, {"member": "in quasi-random arrangement 2", "r²SCAN+rVV10": 4.77, "r²SCAN": 4.61, "PBEsol": 5.47, "LDA": 5.48, "HSE06": 4.8}, {"member": "in quasi-random arrangement 3", "r²SCAN+rVV10": 4.9, "r²SCAN": 4.71, "PBEsol": 5.58, "LDA": 5.59, "HSE06": 4.86}, {"member": "in quasi-random arrangement 4", "r²SCAN+rVV10": 4.56, "r²SCAN": 4.41, "PBEsol": 5.29, "LDA": 5.27, "HSE06": 4.62}, {"member": "filling adjacent basal planes in turn", "r²SCAN+rVV10": 4.92, "r²SCAN": 4.76, "PBEsol": 5.63, "LDA": 5.65, "HSE06": 4.9}, {"member": "confined to every second basal plane", "r²SCAN+rVV10": 3.5, "r²SCAN": 3.38, "PBEsol": 4.13, "LDA": 4.09, "HSE06": 3.6}, {"member": "filling whole columns along c", "r²SCAN+rVV10": 2.64, "r²SCAN": 2.55, "PBEsol": 3.16, "LDA": 3.11, "HSE06": 2.74}], "agreement": {"margin": 0.05, "all methods": {"on_each_member's_sign": {"agree": 7, "disagree": 0}, "on_each_pair's_order": {"agree": 20, "disagree": 0, "too_close_to_tell": 1}}, "r²SCAN against r²SCAN+rVV10": {"on_each_member's_sign": {"agree": 7, "disagree": 0}, "on_each_pair's_order": {"agree": 20, "disagree": 0, "too_close_to_tell": 1}, "mean_difference": -0.146, "mean_absolute_difference_as_percent_of_the_mean_size": 3.4, "mean_absolute_difference_in_changes_between_members_as_percent_of_their_mean_size": 3.9}, "PBEsol against r²SCAN+rVV10": {"on_each_member's_sign": {"agree": 7, "disagree": 0}, "on_each_pair's_order": {"agree": 20, "disagree": 0, "too_close_to_tell": 1}, "mean_difference": 0.671, "mean_absolute_difference_as_percent_of_the_mean_size": 15.8, "mean_absolute_difference_in_changes_between_members_as_percent_of_their_mean_size": 8.6}, "LDA against r²SCAN+rVV10": {"on_each_member's_sign": {"agree": 7, "disagree": 0}, "on_each_pair's_order": {"agree": 20, "disagree": 0, "too_close_to_tell": 1}, "mean_difference": 0.656, "mean_absolute_difference_as_percent_of_the_mean_size": 15.4, "mean_absolute_difference_in_changes_between_members_as_percent_of_their_mean_size": 10.5}, "HSE06 against r²SCAN+rVV10": {"on_each_member's_sign": {"agree": 7, "disagree": 0}, "on_each_pair's_order": {"agree": 20, "disagree": 0, "too_close_to_tell": 1}, "mean_difference": 0.0429, "mean_absolute_difference_as_percent_of_the_mean_size": 1.4, "mean_absolute_difference_in_changes_between_members_as_percent_of_their_mean_size": 7.0}}}, {"quantity": "the wurtzite phase's thickness coupling kt², in %", "methods_and_checks": ["DFT, for one domain at 0 K, from structures that the learned potential PET-MAD proposed. Each functional has its own relaxations. Against measurements, the coupling of stress-free cells in r²SCAN+rVV10 had errors of −4 to +94% (7 values) in AlN and its alloys."], "members": [{"member": "in quasi-random arrangement 1", "r²SCAN+rVV10": 6.3, "r²SCAN": 5.9, "PBEsol": 7.2, "LDA": 7.6, "HSE06": 6.5}, {"member": "in quasi-random arrangement 2", "r²SCAN+rVV10": 6.9, "r²SCAN": 6.5, "PBEsol": 7.8, "LDA": 8.3, "HSE06": 7.1}, {"member": "in quasi-random arrangement 3", "r²SCAN+rVV10": 7.0, "r²SCAN": 6.5, "PBEsol": 7.8, "LDA": 8.2, "HSE06": 7.0}, {"member": "in quasi-random arrangement 4", "r²SCAN+rVV10": 6.5, "r²SCAN": 6.1, "PBEsol": 7.5, "LDA": 7.9, "HSE06": 6.8}, {"member": "filling adjacent basal planes in turn", "r²SCAN+rVV10": 7.5, "r²SCAN": 7.0, "PBEsol": 8.4, "LDA": 8.9, "HSE06": 7.5}, {"member": "confined to every second basal plane", "r²SCAN+rVV10": 4.5, "r²SCAN": 4.2, "PBEsol": 5.4, "LDA": 5.6, "HSE06": 4.8}, {"member": "filling whole columns along c", "r²SCAN+rVV10": 2.9, "r²SCAN": 2.7, "PBEsol": 3.6, "LDA": 3.7, "HSE06": 3.1}], "agreement": {"margin": 0.15, "all methods": {"on_each_member's_sign": {"agree": 7, "disagree": 0}, "on_each_pair's_order": {"agree": 20, "disagree": 0, "too_close_to_tell": 1}}, "r²SCAN against r²SCAN+rVV10": {"on_each_member's_sign": {"agree": 7, "disagree": 0}, "on_each_pair's_order": {"agree": 20, "disagree": 0, "too_close_to_tell": 1}, "mean_difference": -0.386, "mean_absolute_difference_as_percent_of_the_mean_size": 6.5, "mean_absolute_difference_in_changes_between_members_as_percent_of_their_mean_size": 6.7}, "PBEsol against r²SCAN+rVV10": {"on_each_member's_sign": {"agree": 7, "disagree": 0}, "on_each_pair's_order": {"agree": 20, "disagree": 0, "too_close_to_tell": 1}, "mean_difference": 0.871, "mean_absolute_difference_as_percent_of_the_mean_size": 14.7, "mean_absolute_difference_in_changes_between_members_as_percent_of_their_mean_size": 5.7}, "LDA against r²SCAN+rVV10": {"on_each_member's_sign": {"agree": 7, "disagree": 0}, "on_each_pair's_order": {"agree": 20, "disagree": 0, "too_close_to_tell": 1}, "mean_difference": 1.23, "mean_absolute_difference_as_percent_of_the_mean_size": 20.7, "mean_absolute_difference_in_changes_between_members_as_percent_of_their_mean_size": 13.4}, "HSE06 against r²SCAN+rVV10": {"on_each_member's_sign": {"agree": 7, "disagree": 0}, "on_each_pair's_order": {"agree": 20, "disagree": 0, "too_close_to_tell": 1}, "mean_difference": 0.171, "mean_absolute_difference_as_percent_of_the_mean_size": 2.9, "mean_absolute_difference_in_changes_between_members_as_percent_of_their_mean_size": 7.7}}}, {"quantity": "the wurtzite phase's C33, in GPa", "methods_and_checks": ["DFT, for one domain at 0 K, from structures that the learned potential PET-MAD proposed. Each functional has its own relaxations. Against measurements, the stiffness of stress-free cells in r²SCAN+rVV10 had errors of −16 to +14% (19 values) in AlN and its alloys."], "members": [{"member": "in quasi-random arrangement 1", "r²SCAN+rVV10": 337.0, "r²SCAN": 336.0, "PBEsol": 310.0, "LDA": 325.0, "HSE06": 335.0}, {"member": "in quasi-random arrangement 2", "r²SCAN+rVV10": 332.0, "r²SCAN": 331.0, "PBEsol": 306.0, "LDA": 320.0, "HSE06": 330.0}, {"member": "in quasi-random arrangement 3", "r²SCAN+rVV10": 332.0, "r²SCAN": 331.0, "PBEsol": 306.0, "LDA": 320.0, "HSE06": 330.0}, {"member": "in quasi-random arrangement 4", "r²SCAN+rVV10": 335.0, "r²SCAN": 334.0, "PBEsol": 308.0, "LDA": 323.0, "HSE06": 333.0}, {"member": "filling adjacent basal planes in turn", "r²SCAN+rVV10": 325.0, "r²SCAN": 324.0, "PBEsol": 300.0, "LDA": 313.0, "HSE06": 323.0}, {"member": "confined to every second basal plane", "r²SCAN+rVV10": 362.0, "r²SCAN": 360.0, "PBEsol": 333.0, "LDA": 350.0, "HSE06": 359.0}, {"member": "filling whole columns along c", "r²SCAN+rVV10": 392.0, "r²SCAN": 389.0, "PBEsol": 361.0, "LDA": 380.0, "HSE06": 388.0}], "agreement": {"margin": 1.5, "all methods": {"on_each_member's_sign": {"agree": 7, "disagree": 0}, "on_each_pair's_order": {"agree": 20, "disagree": 0, "too_close_to_tell": 1}}, "r²SCAN against r²SCAN+rVV10": {"on_each_member's_sign": {"agree": 7, "disagree": 0}, "on_each_pair's_order": {"agree": 20, "disagree": 0, "too_close_to_tell": 1}, "mean_difference": -1.43, "mean_absolute_difference_as_percent_of_the_mean_size": 0.4, "mean_absolute_difference_in_changes_between_members_as_percent_of_their_mean_size": 3.0}, "PBEsol against r²SCAN+rVV10": {"on_each_member's_sign": {"agree": 7, "disagree": 0}, "on_each_pair's_order": {"agree": 20, "disagree": 0, "too_close_to_tell": 1}, "mean_difference": -27.3, "mean_absolute_difference_as_percent_of_the_mean_size": 7.9, "mean_absolute_difference_in_changes_between_members_as_percent_of_their_mean_size": 9.4}, "LDA against r²SCAN+rVV10": {"on_each_member's_sign": {"agree": 7, "disagree": 0}, "on_each_pair's_order": {"agree": 20, "disagree": 0, "too_close_to_tell": 1}, "mean_difference": -12.0, "mean_absolute_difference_as_percent_of_the_mean_size": 3.5, "mean_absolute_difference_in_changes_between_members_as_percent_of_their_mean_size": 0.0}, "HSE06 against r²SCAN+rVV10": {"on_each_member's_sign": {"agree": 7, "disagree": 0}, "on_each_pair's_order": {"agree": 20, "disagree": 0, "too_close_to_tell": 1}, "mean_difference": -2.43, "mean_absolute_difference_as_percent_of_the_mean_size": 0.7, "mean_absolute_difference_in_changes_between_members_as_percent_of_their_mean_size": 3.0}}}]}